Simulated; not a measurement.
{"formula": "RbLiZn3O4", "space_group": "Cm", "property": "electric field gradients and quadrupole couplings", "method": {"name": "r²SCAN", "program": "dft", "known_error": "In our tests on 74 crystals, 83 quadrupole couplings of various elements lay typically 10% from the measured ones, and within 25% four times in five, though small ones can be far off."}, "notes": ["The gradients are for atoms at rest. Vzz is the tensor's principal value of largest size. A coupling is the size of eQVzz/h, for the isotope's tabulated quadrupole moment Q (Stone, IAEA, INDC(NDS)-0833, 2021). A site's number counts its element's sites in the structure's order.", "The remaining notes are on the crystal's structure and ground state.", "The gap of an oxide of Zn, Cd, In or tetravalent Sn in r²SCAN is often half the real one."], "structure": {"cell": {"a": 11.563, "b": 3.375, "c": 8.158, "beta": 134.51}, "sites": [["Rb", "2a", 0, 0, 0], ["Li", "2a", 0.1829, 0, 0.8057], ["Zn", "2a", 0.3829, 0, 0.5567], ["Zn", "2a", 0.6364, 0, 0.4643], ["Zn", "2a", 0.8072, 0, 0.1599], ["O", "2a", 0.238, 0, 0.6252], ["O", "2a", 0.4084, 0, 0.1867], ["O", "2a", 0.6108, 0, 0.8232], ["O", "2a", 0.7809, 0, 0.3742]], "relaxed_in": "r²SCAN", "starting_structure": "a calculated one, made by putting other elements into a structure from the Materials Project or the Crystallography Open Database and relaxing it with the learned potential PET-OMat"}, "values": {"sites": {"Rb": {"Vzz_1e21_V_per_m2": 1.2, "asymmetry": 0.35, "isotope": "87Rb", "quadrupole_coupling_size_MHz": 3.86, "highest_NQR_line_MHz": 1.97}, "Li": {"Vzz_1e21_V_per_m2": 0.29, "asymmetry": 0.44, "isotope": "7Li", "quadrupole_coupling_size_MHz": 0.281, "highest_NQR_line_MHz": 0.145}, "Zn1": {"Vzz_1e21_V_per_m2": 7.26, "asymmetry": 0.57, "Vzz_axis": "at 89° to its shortest bond (to O)", "isotope": "67Zn", "quadrupole_coupling_size_MHz": 21.4, "highest_NQR_line_MHz": 6.08}, "Zn2": {"Vzz_1e21_V_per_m2": 11.5, "asymmetry": 0.04, "Vzz_axis": "at 88° to its shortest bond (to O)", "isotope": "67Zn", "quadrupole_coupling_size_MHz": 33.8, "highest_NQR_line_MHz": 10.1}, "Zn3": {"Vzz_1e21_V_per_m2": 3.63, "asymmetry": 0.04, "Vzz_axis": "at 61° to its shortest bond (to O)", "isotope": "67Zn", "quadrupole_coupling_size_MHz": 10.7, "highest_NQR_line_MHz": 3.21}, "O1": {"Vzz_1e21_V_per_m2": 3.91, "asymmetry": 0.66, "isotope": "17O", "quadrupole_coupling_size_MHz": 2.42, "highest_NQR_line_MHz": 0.677}, "O2": {"Vzz_1e21_V_per_m2": -4.67, "asymmetry": 0.01, "isotope": "17O", "quadrupole_coupling_size_MHz": 2.89, "highest_NQR_line_MHz": 0.867}, "O3": {"Vzz_1e21_V_per_m2": 8.34, "asymmetry": 0.3, "isotope": "17O", "quadrupole_coupling_size_MHz": 5.16, "highest_NQR_line_MHz": 1.52}, "O4": {"Vzz_1e21_V_per_m2": -3.46, "asymmetry": 0.22, "isotope": "17O", "quadrupole_coupling_size_MHz": 2.14, "highest_NQR_line_MHz": 0.637}}}, "ground_state": {"method": "r²SCAN", "program": "dft", "energy_above_hull_meV_per_atom": 6, "magnetic_order": "none"}, "run_times": {"this_property": ["r²SCAN single point with electric field gradients (9 atoms, 375 k-points): 43 s on 4 vCPUs (Intel Xeon)."]}}